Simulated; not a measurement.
{"formula": "MgNbNi2Sn2", "space_group": "R3m", "property": "orbital make-up of the electronic states", "method": {"name": "r²SCAN, with Löwdin's projections of the states", "program": "our DFT code", "known_error": "In our tests on 61 crystals, our DFT code and VASP agreed within 0.05 eV on a centre and 1 point on a share nine times in ten, but another choice of orbitals often changes a share by 10 to 60% of itself, and typically moves a centre by 0.1 eV, or by 0.3 for an early metal's d and 0.7 for a metal's p."}, "notes": ["Our DFT code projects the states on free atoms' orbitals, made orthogonal by Löwdin's method, and our own script averages over energy, so counts and shares are approximate.", "A shell's centre is the mean energy of the middle 80% of its filled states, over all its element's atoms, and its marks are the means around their 10% and 90% points. Its count includes its share of the bonds, so a formally empty shell has one too.", "Energies are from the Fermi level, and states are counted down to −12 eV, or −17 for Nb 4d, Sn 5s and Sn 5p. A shell may have gaps between its marks, so its centre is a mean and needn't be a level. Weight in a distant band can pull a mark far out, and the centre too.", "Densities of states are of both spins, and are converged to about 5%, except beside narrow peaks and in dips. Those at the Fermi level are averaged over about 0.1 eV, so beside a steep edge they take in its tail.", "The rest of the states lies in shells that aren't named, such as most elements' outer s, or in no orbital, as between the atoms. Most metals' empty p shells aren't projected on, so their neighbours' counts and shares take in part of that weight.", "These states are calculated without spin–orbit coupling, which would split Sn 5p."], "values": {"filled_shells": {"Nb 4d": {"electrons_per_atom": 4.2, "centre_eV": -2.2, "lower_mark_eV": -5.2, "upper_mark_eV": -0.5}, "Ni 3d": {"electrons_per_atom": 8.9, "centre_eV": -2.14, "lower_mark_eV": -3.2, "upper_mark_eV": -1.1}, "Sn 5s": {"electrons_per_atom": 1.5, "centre_eV": -7.63, "lower_mark_eV": -9.0, "upper_mark_eV": -3.3}, "Sn 5p": {"electrons_per_atom": 3.3, "centre_eV": -2.71, "lower_mark_eV": -4.9, "upper_mark_eV": -0.6}}, "states_at_the_fermi_level_per_eV_per_atom": 0.45, "mean_states_per_eV_per_atom_in_ranges_from_the_fermi_level": {"−1.5 to 0 eV": 0.81, "−0.3 to 0 eV": 0.54, "0 to 0.3 eV": 0.32, "0 to 1.5 eV": 0.37}, "shares_at_the_fermi_level_percent": {"Sn 5p": 34, "Nb 4d": 28, "Ni 3d": 27, "Sn 5s": 1, "the rest": 10}, "states_at_the_fermi_level_per_eV_per_atom_of_its_element": {"Nb 4d": 0.76, "Ni 3d": 0.36, "Sn 5s": 0.018, "Sn 5p": 0.45}}, "structure": {"cell": {"a": 4.209, "c": 21.268}, "sites": [["Mg", "3a", 0, 0, 0], ["Nb", "3a", 0, 0, 0.4974], ["Ni", "3a", 0, 0, 0.1276], ["Ni", "3a", 0, 0, 0.6168], ["Sn", "3a", 0, 0, 0.2483], ["Sn", "3a", 0, 0, 0.7457]], "relaxed_in": "r²SCAN", "starting_structure": "a calculated one, made by putting other elements into a structure from the Materials Project or the Crystallography Open Database and relaxing it with the learned potential PET-OMat"}, "ground_state": {"method": "r²SCAN", "program": "our DFT code", "energy_above_hull_meV_per_atom": 12, "magnetic_order": "none"}, "notes_on_the_results": {"notes": ["Within 1.5 eV of the Fermi level the density of states, per eV and atom and averaged over about 0.1 eV, is highest (1.25) at −0.90 eV. Within 1.5 eV of the Fermi level it is lowest (0.030) at +0.75 eV."]}, "run_times": {"this_property": ["Our DFT code, r²SCAN single point with density of states (6 atoms, 10×10×10 k-mesh, 18×18×18 k-mesh for the density of states): 37 s on 16 vCPUs (Intel Xeon)."]}}